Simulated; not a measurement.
{"formula": "RbH2PO3S", "space_group": "Cm", "property": "refractive index and optical absorption", "method": {"name": "r²SCAN by independent particles, moved to HSE06's gap, without excitons, local fields, phonons or spin–orbit coupling", "program": "dft", "known_error": "In our tests on 54 crystals with direct gaps over 1.2 eV, it missed the refractive index measured below the gap by 3% on average, while Abbe numbers were about a quarter too high, and absorption near the edge was often only half the measured."}, "notes": ["Local fields, which are strong in a molecule or a molecular ion, would lower the index most along its bonds, and can halve the birefringence.", "The remaining notes are on the crystal's structure and ground state.", "The gap in r²SCAN is typically 20 to 30% too narrow, by our tests."], "structure": {"cell": {"a": 6.61, "b": 6.412, "c": 6.074, "beta": 107.26}, "sites": [["Rb", "2a", 0, 0, 0], ["H", "4b", 0.1705, 0.1957, 0.5783], ["P", "2a", 0.4985, 0, 0.502], ["O", "2a", 0.2661, 0, 0.4965], ["O", "4b", 0.1073, 0.3075, 0.656], ["S", "2a", 0.5489, 0, 0.1974]], "relaxed_in": "r²SCAN", "starting_structure": "a calculated one from the Open Quantum Materials Database"}, "values": {"refractive_index_at_long_wavelengths": 1.66, "electronic_permittivity": 2.76, "refractive_index_at_589_nm": 1.68, "refractive_index_at_589_nm_by_polarisation": {"at 33° from a": 1.63, "along b": 1.65, "at 16° from c": 1.77}, "birefringence_at_long_wavelengths": 0.124, "birefringence_at_589_nm": 0.133, "abbe_number": 46, "onset_of_direct_absorption_at_1_per_μm_eV": 6.03, "onset_above_band_gap_eV": 0.11, "onset_of_direct_absorption_at_10_per_μm_eV": 6.94, "direct_absorption_at_589_nm_per_μm": 0, "efficiency_of_an_ideal_solar_cell_0.5_μm_thick_by_direct_absorption_percent": 0.0}, "ground_state": {"method": "r²SCAN", "program": "dft", "energy_above_hull_meV_per_atom": 0, "magnetic_order": "none"}, "notes_on_the_results": {"notes": ["Every transition is moved up by 0.71 eV, which makes the least direct gap 5.96 eV, as in HSE06. The band gap in HSE06 is 5.92 eV, and without phonons nothing is absorbed between the two.", "The transition across r²SCAN's least direct gap, at Γ, is allowed: its Kane energy 2|p|²/m is 2.25 eV, as a mean over polarisations. That is summed over the 2 transitions within about 0.03 eV of the lowest.", "Some polarisation reaches 1 per μm at 5.98 eV, and at 6.79 eV all of them do, a spread of 0.81 eV. The first polarisation lies nearly perpendicular to the bc plane and the last along c, 85° apart.", "Up to 13 eV, the mean ε₂, smoothed by 0.1 eV, has peaks of 3.3 at 7.9 eV, 3.7 at 9.2 eV and 3.5 at 10.3 eV.", "The onsets share the error of HSE06's gap. In our tests on crystals other than halides to which it gave 4 to 6 eV, HSE06 missed 14 measured band gaps by 0.4 eV on average, nearly always too narrow, and 28 edges of absorption by as much, either way."]}, "run_times": {"this_property": ["HSE06 single point with band energies (8 atoms, 45 k-points, bands at 6 k-points): 11 s on 16 vCPUs (Intel Xeon).", "r²SCAN single point with independent-particle optics (8 atoms, 147 k-points, 47 bands, k·p interpolation between the k-points): 33 s on 4 vCPUs (Intel Xeon).", "r²SCAN single point with independent-particle optics (8 atoms, 147 k-points, 1 k-point for the optics, 17 empty bands): 17 s on 4 vCPUs (Intel Xeon).", "Together these used 6.3 vCPU-minutes."]}}